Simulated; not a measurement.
{"formula": "HfTi2Ge", "space_group": "Cmcm", "property": "magnetic moments under pressure", "method": {"name": "r²SCAN, from cells of slightly less and more volume with the shape and atoms relaxed, at 0 K", "program": "dft", "known_error": "In our tests of r²SCAN on three strongly magnetic metals, the net moment's fall with pressure was within 12% of the measured one in two of them, but three times too small in YFe₂, and in 29 crystals whose d ln m/d ln V was 1 or more, another meta-GGA found no magnetic order in half, and typically differed by a factor of two in the rest."}, "notes": ["The values leave out spin–orbit coupling."], "caution": "The crystal's structure or ground state is in some doubt; see the notes after the results.", "structure": {"cell": {"a": 3.831, "b": 19.346, "c": 3.819}, "sites": [["Hf", "4c", 0, 0.1966, 0.25], ["Ti", "4c", 0, 0.5574, 0.25], ["Ti", "4c", 0, 0.941, 0.25], ["Ge", "4c", 0, 0.3397, 0.25]], "relaxed_in": "r²SCAN", "starting_structure": "a calculated one from the Alexandria database"}, "values": {"log_moment_slope_with_log_volume": 2.0, "hydrostatic_bulk_modulus_GPa": 129}, "ground_state": {"method": "r²SCAN", "program": "dft", "energy_above_hull_meV_per_atom": 4, "magnetic_order": "antiferromagnetic"}, "notes_on_the_results": {"notes": ["With 2% less and more volume (steps of 0.02 in ln V), and the shape and atoms relaxed, in the same magnetic order, the pressure changes by +2.69 and −2.48 GPa, which is a bulk modulus of 129 GPa. Each 1% of volume changes a by 0.34%, b by 0.30% and c by 0.36%.", "The integral of the spin density's size, which is 0.37 μB per atom, changes by −3.84% when squeezed and by +4.17% when stretched, so d ln m/d ln V is 2.00.", "The remaining notes are on the crystal's structure and ground state.", "Only some starts reach its moments, and DFT often gives such a metal moments that the real one lacks, so this one's may not be real."]}, "run_times": {"this_property": ["r²SCAN relaxation in a fixed cell, 6 runs (16 atoms, 324 k-points, spin-polarised): from 43 s (1 step) to 2.2 min (4 steps) on 16 vCPUs, summing to 10 min."]}}